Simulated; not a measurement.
{"formula": "BAs", "space_group": "F-43m", "property": "the electronic and static permittivities, Born charges and optical vibrations at Γ", "method": {"name": "the dielectric response, starting from the crystal as relaxed in r²SCAN0", "program": "our DFT code", "run_in": "r²SCAN0", "by_quantity": ["birefringence: r²SCAN0, of the electrons alone, at long wavelengths; in size", "refractive index: r²SCAN0, of the electrons alone, at long wavelengths"], "in_general": "Perturbation theory gives the electronic permittivity and, except in most magnets, the Born charges. Where it can't take the ground state's functional, another stands in. Harmonic vibrations give the ions' part. Against measurements, r²SCAN's electronic permittivity was typically 5% off (HSE06's 2%), at worst 31% high or 66% low, and the top frequency 3%. Across 120 crystals, r²SCAN's static permittivity was typically 4% off below 20, and 21% above. Our DFT code gives the electrons' response and force constants. A repeat uses VASP. Our own scripts take slopes where runs give only forces or Berry phases, impose symmetry and sum rules, find the modes, and apply Gonze and Lee's formulas.", "caveats": ["Our DFT code calculated the response to a field and the vibrations at Γ by perturbation theory in r²SCAN0, for the relaxed crystal. The field's k-mesh was a little too coarse. So the response is corrected by two thirds of the change that r²SCAN shows from that mesh to a converged one, since HSE06's electronic permittivity changed by about that share in our tests."]}, "structure": {"cell": {"a": 4.76}, "sites": [["B", "4a", 0, 0, 0], ["As", "4c", 0.25, 0.25, 0.25]], "relaxed_in": "r²SCAN0", "starting_structure": "a measured one from the Crystallography Open Database"}, "values": {"electronic_permittivity": 8.62, "static_permittivity": 8.7, "refractive_index": 2.937, "birefringence": 0, "lowest_optical_vibration_at_Γ_in_cm⁻¹": 729, "highest_vibration_at_Γ_without_the_longitudinal_shift_in_cm⁻¹": 729, "highest_vibration_at_Γ_with_the_longitudinal_shift_in_cm⁻¹": 731}, "notes_on_the_results": {"notes": ["Our DFT code calculated the response to a field and the vibrations at Γ by perturbation theory in r²SCAN0, for the relaxed crystal. The field's k-mesh was a little too coarse. So the response is corrected by two thirds of the change that r²SCAN shows from that mesh to a converged one, since HSE06's electronic permittivity changed by about that share in our tests. Uncorrected, its mean is 8.42.", "Electronic permittivity ε∞, with the ions held: 8.62. Well below the gap and above the vibrations, the mean gives a refractive index of 2.937.", "Born charges in e, as means over directions: B −0.38, As +0.38.", "Static permittivity, with the ions free and the cell held: 8.68. The ions' part comes from the vibration at 729 cm⁻¹, whose kinetic energy is 87% B and 13% As.", "Optical vibrations at Γ, without the longitudinal shift, in cm⁻¹: 729* (×3). Those marked * are infrared-active. With the field that a long polar wave brings, the highest frequency in any direction is 731 cm⁻¹."]}, "run_times": {"this_calculation": ["Our DFT code, r²SCAN0 DFPT Γ-point phonons with their ground state (2 atoms, 7×7×7 k-mesh): 14 s on 16 vCPUs (Intel Xeon).", "Our DFT code, r²SCAN0 single point (2 atoms, 5×5×5 k-mesh): 2 s on 16 vCPUs (Intel Xeon).", "Our DFT code, r²SCAN0 DFPT permittivity and Born charges with their ground state, 2 runs (2 atoms): 11 s (7×7×7 k-mesh) and 12 s (5×5×5 k-mesh) on 16 vCPUs (Intel Xeon).", "Our DFT code, r²SCAN DFPT permittivity and Born charges with their ground state, 2 runs (2 atoms, 7×7×7 k-mesh): 6 s and 16 s (8×8×8 k-mesh for the field's response in a reduced basis) on 4 vCPUs (Intel Xeon).", "Together these used 12 vCPU-minutes."]}}